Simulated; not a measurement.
{"material": "amorphous SiO₂/largely crystalline HfO₂ with an oxide layer of 75% Lu and 25% Ca", "family": "dipole layers between amorphous silica and largely crystalline hafnia", "design": {"dopant": "Ca", "codopant": "Lu", "share": 75}, "added_cations_1e14_per_cm2": {"Ca": 1.81, "Lu": 5.44}, "method": "Learned potentials made this structure. NEP89 quenched the two films, and PET-MAD relaxed them, and then, with every mass set to 25 u, melted the middle of the stack at 5000 K, held it at 3200 K for 4.5 ps, cooled it to 1400 K in 9 ps and then to 100 K, and relaxed it. r²SCAN at 500 eV (PAW, Γ point, dipole correction) then relaxed it for up to 12 steps, towards 0.12 eV/Å. Atoms tagged 0 stayed where the potentials put them, and those tagged 2 moved as one body. The undoped stacks' and crystalline oxides' values were calculated beforehand in the DFT code, with the same PAW files. A threshold shift is the vacuum step of a blank, which is the same stack with a layer of HfO₂, less this stack's.", "check_against_measurements": "This method missed its check: for six elements, differences between mean shifts were 0.32 V off, where 0.25 was allowed and predicting no change gives 0.44. That supports a large change's direction, and not its size. The other quantities are unchecked. No measured shift was compared for Ca. No measured shift was compared for Lu.", "limits": "There is no silicon channel, gate metal or fixed charge, and the layer was put at the interface by hand. The potentials have no explicit long-range electrostatics. PET-MAD's energies favour large dipoles more than r²SCAN's do, so it probably exaggerates differences between layers. The slab's free faces can set its gap. The melt's height is fixed by an assumed volume for each oxide, which the added thickness mostly repeats.", "note": "This is one small glass. Its step scatters from glass to glass by 0.6 to 1.2 V, depending on the layer, so only the mean of many is a prediction. A state's shares are as the DFT code divides it among the atoms, and another division would give other shares.", "zero_of_the_shifts": "The blank only adds HfO₂ to HfO₂, which should shift nothing, yet its vacuum step lies 0.26 ± 0.05 V from that of the stack with no layer, for an unknown cause. So the zero of these shifts is unsure by about that much, and those from the blank were mostly more negative than the measured ones.", "threshold_shift_of_all_cells_V": {"mean": -0.442, "standard_error": 0.078, "cells": 128, "mean_from_the_stack_with_no_layer": -0.178}, "r2SCAN": {"vacuum_step_hafnia_less_silica_eV": -0.456, "slab_gap_eV": 4.462, "highest_filled_state_shares": {"Si": 0.0, "O": 0.96, "Hf": 0.04, "Lu": 0.0, "Ca": 0.0}, "lowest_empty_state_shares": {"Si": 0.0, "O": 0.41, "Hf": 0.58, "Lu": 0.0, "Ca": 0.0}, "threshold_shift_V": -1.377, "largest_force_left_eV_per_angstrom": 0.106, "dopants": {"Ca": {"effective_coordination_number": 4.99, "oxygen_bond_angstrom": 2.361, "share_of_its_oxygens_on_Si": 0.55, "share_of_its_oxygens_on_Hf": 0.55}, "Lu": {"effective_coordination_number": 5.1, "oxygen_bond_angstrom": 2.204, "share_of_its_oxygens_on_Si": 0.67, "share_of_its_oxygens_on_Hf": 0.46}}, "Si_O_Si_bridges": 39, "oxygens_on_one_Si": 18, "O_O_bonds": 0}, "structure_from_the_learned_potentials": {"cell_angstrom": [10.5, 10.5, 29.0], "elements": "Si O O O O Si O Si O O O O O O O O Si O O O O Si Si O Si Si Si Si O O O O O O O O O Si O O O Si Si O O O Si O Si Si Si Si O O Si O O O O O O O Si Si O O Si Si O Si O O Hf O O O Hf O O Hf O Hf Hf Hf O O O Hf Hf Hf O O O O O O O O O O O Hf O Hf Hf O O O Hf Hf O Hf O Hf O O O O O Hf Hf O O O O O Hf O O O O Hf Hf O Hf O O O O O O O Hf Hf O Lu Lu Lu O O Lu O Lu Ca O Lu O O O O Ca O O", "tags": "1111100110011010000000000111011101111111110010011001101101101011000000012121111111212112121212121221222211211111112122222122211122122111222212221111111111111111111", "positions_angstrom": [[2.701, 9.722, 10.9], [6.051, 7.018, 11.873], [1.597, 2.151, 12.839], [2.58, 8.145, 10.624], [4.095, 10.398, 10.451], [8.188, 0.898, 6.821], [1.486, 5.811, 5.172], [5.697, 3.816, 13.008], [7.07, 6.347, 16.251], [5.612, 6.841, 7.168], [10.018, 4.666, 8.431], [8.297, 5.727, 11.754], [8.975, 3.192, 12.864], [2.063, 1.444, 7.792], [8.904, 9.407, 10.262], [3.98, 1.221, 5.843], [5.26, 0.381, 6.414], [0.76, 6.857, 7.487], [5.217, 0.581, 8.015], [10.128, 4.132, 5.925], [8.543, 2.496, 7.148], [6.962, 6.324, 7.967], [1.515, 7.2, 6.081], [6.756, 0.891, 6.009], [4.861, 9.972, 9.123], [2.1, 6.672, 11.044], [9.403, 0.385, 10.76], [7.508, 1.257, 15.66], [9.312, 0.175, 5.847], [4.193, 3.977, 13.565], [1.163, 5.132, 13.999], [3.245, 5.904, 11.782], [3.102, 7.544, 6.295], [0.796, 0.053, 14.382], [5.882, 4.477, 11.539], [2.405, 10.13, 12.413], [6.276, 9.409, 9.699], [9.773, 3.482, 16.04], [1.665, 10.413, 9.913], [10.167, 1.271, 9.552], [6.689, 5.699, 9.45], [7.968, 1.985, 12.798], [1.259, 4.335, 5.885], [4.125, 8.691, 8.43], [1.451, 5.753, 9.819], [7.865, 5.227, 7.102], [2.407, 1.551, 6.162], [7.709, 0.98, 18.529], [1.064, 6.716, 13.745], [0.943, 5.465, 8.308], [9.067, 4.085, 7.18], [7.753, 9.164, 9.124], [8.13, 1.17, 11.382], [0.387, 9.993, 7.711], [1.192, 0.612, 12.921], [8.172, 0.96, 14.133], [1.448, 0.438, 5.466], [0.833, 6.805, 12.089], [6.39, 2.371, 12.954], [7.754, 7.709, 8.4], [10.367, 0.155, 12.044], [8.077, 10.421, 8.166], [6.787, 5.794, 11.105], [3.317, 7.977, 15.558], [0.643, 8.482, 5.528], [5.111, 9.277, 6.09], [0.287, 9.986, 6.088], [4.492, 8.036, 6.973], [2.027, 2.975, 5.428], [0.948, 0.635, 8.712], [1.867, 4.512, 7.388], [7.676, 8.188, 14.455], [8.362, 9.688, 22.29], [0.16, 9.474, 19.508], [4.481, 9.681, 23.776], [7.803, 2.77, 20.304], [1.171, 0.95, 19.853], [8.004, 9.506, 20.18], [6.371, 4.954, 14.038], [3.679, 6.049, 18.256], [3.286, 6.568, 16.357], [6.614, 7.979, 19.646], [0.527, 0.926, 23.387], [3.797, 9.637, 18.462], [7.246, 0.939, 22.006], [2.68, 6.079, 20.256], [2.976, 9.369, 16.328], [5.778, 0.934, 23.4], [6.558, 8.221, 16.157], [3.119, 6.172, 22.295], [5.394, 9.628, 19.908], [1.672, 9.674, 23.814], [7.86, 8.161, 17.994], [4.481, 6.175, 23.777], [2.611, 2.58, 20.105], [1.673, 6.171, 23.814], [0.227, 6.218, 19.416], [6.926, 6.187, 23.828], [1.676, 2.672, 23.813], [2.601, 7.875, 18.506], [4.531, 4.431, 21.812], [0.529, 7.924, 23.391], [4.527, 0.929, 21.815], [0.528, 4.424, 23.39], [3.68, 2.647, 18.095], [0.086, 2.804, 19.944], [4.484, 2.683, 23.769], [10.104, 4.011, 17.571], [8.971, 2.632, 18.65], [1.284, 7.864, 19.96], [5.367, 6.183, 19.449], [6.168, 1.033, 19.83], [7.81, 6.214, 20.164], [1.236, 4.49, 19.879], [9.774, 0.938, 21.803], [2.939, 2.308, 16.257], [9.778, 7.932, 21.807], [4.531, 7.923, 21.818], [9.731, 9.687, 23.761], [5.778, 4.434, 23.402], [8.364, 6.187, 22.295], [5.23, 8.243, 17.8], [7.249, 7.935, 22.01], [6.927, 2.685, 23.822], [6.924, 9.685, 23.819], [2.637, 9.731, 20.253], [6.462, 4.517, 19.907], [10.144, 9.524, 16.619], [2.0, 0.924, 21.998], [9.732, 6.182, 23.768], [7.513, 4.199, 18.205], [8.362, 2.688, 22.291], [3.117, 9.675, 22.297], [10.31, 1.1, 18.207], [9.023, 9.883, 18.292], [4.872, 0.908, 18.216], [9.776, 4.436, 21.806], [2.005, 7.922, 22.005], [7.249, 4.44, 22.011], [2.001, 4.423, 22.0], [5.297, 2.87, 19.672], [9.734, 2.684, 23.763], [5.78, 7.931, 23.404], [3.117, 2.675, 22.292], [2.433, 7.558, 14.174], [2.317, 3.365, 14.43], [4.613, 6.422, 13.232], [9.416, 9.424, 14.671], [8.661, 2.249, 16.418], [2.356, 0.743, 18.265], [1.28, 0.68, 16.391], [10.203, 7.369, 14.323], [8.221, 6.188, 13.999], [8.903, 6.039, 17.908], [4.849, 8.006, 14.909], [6.473, 4.245, 16.236], [6.228, 2.173, 15.725], [2.392, 4.434, 18.289], [7.553, 10.22, 16.226], [8.898, 4.663, 15.404], [10.258, 4.474, 11.758], [0.485, 2.664, 15.437], [4.76, 4.348, 17.476]]}, "structure_after_r2SCAN": {"cell_angstrom": [10.5, 10.5, 29.0], "elements": "Si O O O O Si O Si O O O O O O O O Si O O O O Si Si O Si Si Si Si O O O O O O O O O Si O O O Si Si O O O Si O Si Si Si Si O O Si O O O O O O O Si Si O O Si Si O Si O O Hf O O O Hf O O Hf O Hf Hf Hf O O O Hf Hf Hf O O O O O O O O O O O Hf O Hf Hf O O O Hf Hf O Hf O Hf O O O O O Hf Hf O O O O O Hf O O O O Hf Hf O Hf O O O O O O O Hf Hf O Lu Lu Lu O O Lu O Lu Ca O Lu O O O O Ca O O", "tags": "1111100110011010000000000111011101111111110010011001101101101011000000012121111111212112121212121221222211211111112122222122211122122111222212221111111111111111111", "positions_angstrom": [[2.684, 9.722, 10.905], [6.243, 6.694, 12.044], [1.343, 2.078, 12.833], [2.481, 8.163, 10.603], [4.101, 10.361, 10.469], [8.188, 0.898, 6.821], [1.486, 5.811, 5.172], [5.507, 3.541, 12.846], [6.572, 6.046, 16.125], [5.612, 6.841, 7.168], [10.018, 4.666, 8.431], [8.322, 5.312, 11.646], [8.766, 2.96, 13.019], [2.063, 1.444, 7.792], [8.913, 9.338, 10.207], [3.98, 1.221, 5.843], [5.26, 0.381, 6.414], [0.76, 6.857, 7.487], [5.217, 0.581, 8.015], [10.128, 4.132, 5.925], [8.543, 2.496, 7.148], [6.962, 6.324, 7.967], [1.515, 7.2, 6.081], [6.756, 0.891, 6.009], [4.861, 9.972, 9.123], [2.085, 6.652, 11.0], [9.365, 0.334, 10.672], [7.252, 1.01, 15.511], [9.312, 0.175, 5.847], [3.994, 3.736, 13.39], [0.989, 4.938, 13.851], [3.3, 5.968, 11.718], [3.102, 7.544, 6.295], [0.57, -0.126, 14.29], [5.793, 4.249, 11.402], [2.365, 10.136, 12.419], [6.275, 9.402, 9.696], [9.514, 3.305, 16.006], [1.69, 10.473, 9.92], [10.146, 1.267, 9.517], [6.661, 5.662, 9.428], [7.784, 1.768, 12.731], [1.259, 4.335, 5.885], [4.125, 8.691, 8.43], [1.563, 5.73, 9.75], [7.865, 5.227, 7.102], [2.407, 1.551, 6.162], [7.313, 0.714, 18.323], [0.85, 6.53, 13.609], [0.943, 5.465, 8.308], [9.067, 4.085, 7.18], [7.74, 9.152, 9.102], [8.077, 1.11, 11.258], [0.387, 9.993, 7.711], [1.053, 0.498, 12.887], [7.925, 0.661, 13.995], [1.448, 0.438, 5.466], [0.771, 6.657, 11.967], [6.188, 2.093, 12.757], [7.754, 7.709, 8.4], [10.312, 0.048, 11.933], [8.077, 10.421, 8.166], [6.813, 5.514, 11.065], [3.048, 7.743, 15.462], [0.643, 8.482, 5.528], [5.111, 9.277, 6.09], [0.287, 9.986, 6.088], [4.492, 8.036, 6.973], [2.027, 2.975, 5.428], [0.948, 0.635, 8.712], [1.867, 4.512, 7.388], [7.449, 7.892, 14.429], [7.718, 9.378, 22.126], [-0.34, 9.176, 19.369], [3.837, 9.371, 23.612], [7.315, 2.466, 20.13], [0.703, 0.633, 19.704], [7.417, 9.32, 19.991], [6.208, 4.585, 13.94], [3.232, 5.747, 18.143], [3.089, 6.281, 16.195], [6.149, 7.676, 19.475], [-0.117, 0.617, 23.223], [3.383, 9.331, 18.353], [6.603, 0.629, 21.842], [2.116, 5.751, 20.067], [2.683, 9.103, 16.262], [5.135, 0.624, 23.236], [6.26, 7.957, 16.055], [2.475, 5.862, 22.132], [4.882, 9.287, 19.84], [1.028, 9.364, 23.65], [7.511, 7.872, 17.845], [3.837, 5.866, 23.613], [2.122, 2.297, 19.932], [1.03, 5.862, 23.65], [-0.265, 5.951, 19.198], [6.282, 5.878, 23.664], [1.032, 2.363, 23.649], [2.179, 7.558, 18.335], [3.887, 4.122, 21.648], [-0.115, 7.615, 23.227], [3.883, 0.619, 21.651], [-0.116, 4.115, 23.226], [3.318, 2.296, 18.101], [-0.382, 2.464, 19.886], [3.84, 2.374, 23.605], [9.798, 3.73, 17.6], [8.546, 2.338, 18.555], [0.812, 7.557, 19.761], [4.845, 5.94, 19.369], [5.806, 0.628, 19.682], [7.276, 5.904, 19.98], [0.711, 4.173, 19.574], [9.13, 0.629, 21.639], [2.715, 2.022, 16.177], [9.135, 7.623, 21.643], [3.888, 7.614, 21.654], [9.088, 9.378, 23.597], [5.134, 4.124, 23.238], [7.72, 5.878, 22.131], [4.905, 8.007, 17.682], [6.605, 7.626, 21.846], [6.283, 2.376, 23.658], [6.28, 9.376, 23.655], [2.105, 9.403, 20.087], [5.933, 4.2, 19.642], [9.852, 9.25, 16.481], [1.356, 0.614, 21.835], [9.089, 5.873, 23.604], [7.154, 3.894, 18.038], [7.718, 2.379, 22.127], [2.473, 9.365, 22.133], [9.916, 0.832, 18.04], [8.62, 9.615, 18.088], [4.5, 0.561, 18.084], [9.132, 4.126, 21.642], [1.361, 7.613, 21.842], [6.605, 4.131, 21.847], [1.357, 4.114, 21.836], [4.862, 2.471, 19.626], [9.091, 2.374, 23.599], [5.136, 7.622, 23.24], [2.473, 2.366, 22.128], [2.117, 7.424, 14.13], [2.158, 3.201, 14.458], [4.608, 6.208, 13.244], [9.175, 9.159, 14.535], [8.364, 2.074, 16.247], [1.985, 0.463, 18.168], [0.968, 0.489, 16.295], [9.937, 7.124, 14.109], [8.006, 5.925, 13.841], [8.489, 5.763, 17.725], [4.569, 7.837, 14.79], [6.083, 3.937, 16.142], [5.941, 1.879, 15.539], [2.004, 4.119, 18.07], [7.305, 9.982, 16.097], [8.749, 4.592, 15.438], [10.271, 4.029, 11.931], [0.27, 2.532, 15.432], [4.498, 4.036, 17.583]]}, "run_times": ["melt and quench of 2 cells with the learned potential PET-MAD, 64 runs (163 atoms): 2,431 to 6,362 s each on 4 vCPUs (AMD EPYC, Intel Xeon).", "r²SCAN relaxation, 128 runs (163 atoms): 152 to 1,458 s each on 16 vCPUs (AMD EPYC, Intel Xeon).", "HSE06 single point, 4 runs (163 atoms): 861 to 1,273 s each on 16 vCPUs (AMD EPYC, Intel Xeon)."]}